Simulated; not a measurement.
{"formula": "Tl3Y2BiS6", "space_group": "C2/m", "property": "Bader charges", "method": {"name": "r²SCAN+rVV10, with Bader's analysis of the density", "program": "our DFT code", "known_error": "In our tests on over 100 crystals, our DFT code's and VASP's mean charges of an element differed by 0.01 e in the median, and by about 0.3 e at most, in perchlorates, where our DFT code's match a calculation with all the electrons."}, "notes": ["A Bader charge is not an oxidation state: in a salt it's usually smaller, and in an alloy it also counts how the atoms share the space.", "Our own script averages the atoms' charges, and gives any maximum of the density on a bond between two like atoms of a non-metal or metalloid to those atoms.", "The values leave out spin–orbit coupling.", "The remaining notes are on the crystal's structure and ground state.", "Without spin–orbit coupling, the gap in r²SCAN+rVV10 of a compound of Pb, Bi or Po can be far wider than the real one, as it is in PbTe and Bi₂Te₃.", "With spin–orbit coupling a gap in r²SCAN+rVV10 is usually too narrow, so it needn't be nearer the real one than the gap without."], "structure": {"cell": {"a": 6.983, "b": 12.097, "c": 7.778, "beta": 107.41}, "sites": [["Tl", "2a", 0, 0, 0], ["Tl", "4g", 0, 0.3342, 0], ["Y", "4h", 0, 0.1667, 0.5], ["Bi", "2d", 0, 0.5, 0.5], ["S", "4i", 0.2264, 0, 0.7031], ["S", "8j", 0.2386, 0.3293, 0.7036]], "relaxed_in": "r²SCAN+rVV10", "starting_structure": "a calculated one from the Alexandria database"}, "values": {"mean_charges_e": {"Tl": 0.61, "Y": 2.02, "Bi": 1.37, "S": -1.21}, "mean_basin_volumes_Å3": {"Tl": 29.5, "Y": 14.6, "Bi": 21.7, "S": 29.0}}, "ground_state": {"method": "r²SCAN+rVV10", "program": "our DFT code", "energy_above_hull_meV_per_atom": 0, "magnetic_order": "none"}, "run_times": {"this_property": ["Our DFT code, r²SCAN+rVV10 single point with Bader charges (12 atoms, 135 k-points): 17 s on 16 vCPUs (Intel Xeon)."]}}